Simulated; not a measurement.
{"formula": "Zr3Fe2Co", "space_group": "Cmmm", "property": "magnetic ground state among collinear orders", "method": {"name": "r²SCAN", "program": "dft", "known_error": "On metals of V to Ni other than oxides and halides in our tests, it told rightly whether a magnet has a net moment or is an antiferromagnet in 82 of 96, made strong magnets' net moments 14% too large on average, and gave moments to 13 of 22 that have no magnetic order. Its competing phases and elements may have used any of our builds. Put on one zero, their energies agreed within 0.13 meV per atom in nine of ten, but about one magnetic run in fifty ended in another state."}, "notes": ["The moments are spins alone, and a site's is that within a sphere whose radius is about 0.4 of its atom's shortest bond.", "A label such as Zr1 counts that element's sites, in the structure's order.", "Moments that are too large can reverse the polarisation's sign, as they do in iron.", "r²SCAN puts the magnetic metals Cr, Fe and Co too low in energy beside many of their compounds, so one that has been made can seem unstable, most of all where that element is among its competing phases.", "In our tests r²SCAN made most magnetic metals' net moments too large, a few by over half. A weak moment can be several times too large, and even a large one may not be real."], "caution": "Some of these results are doubtful; see the notes after them.", "values": {"magnetic_order": "ferromagnetic", "kind_of_order_is_decided_in_this_method": true, "net_moment_μB_per_formula_unit": 1.88, "magnetisation_T": 0.22, "site_moments_μB": {"Zr1": -0.4, "Zr2": -0.46, "Fe": 1.59, "Co": 1.38}, "spin_polarisation_at_fermi_level_percent": -3, "list_of_orders": [{"order": "parallel spins", "energy_meV_per_magnetic_atom": 0}, {"order": "spins opposed in all of the Fe–Fe pairs at 3.19 Å, none of the Co–Fe pairs at 3.20 Å, none of the Fe–Fe pairs at 3.23 Å and none of the Co–Fe pairs at 4.56 Å", "energy_meV_per_magnetic_atom": 7.8}, {"order": "spins opposed in none of the Fe–Fe pairs at 3.19 Å, half of the Co–Fe pairs at 3.20 Å, half of the Fe–Fe pairs at 3.23 Å and all of the Co–Fe pairs at 4.56 Å", "energy_meV_per_magnetic_atom": 23}, {"order": "Co opposed to Fe (spins opposed in none of the Fe–Fe pairs at 3.19 Å, all of the Co–Fe pairs at 3.20 Å, none of the Fe–Fe pairs at 3.23 Å and all of the Co–Fe pairs at 4.56 Å)", "energy_meV_per_magnetic_atom": 102}]}, "structure": {"cell": {"a": 4.528, "b": 13.582, "c": 3.197}, "sites": [["Zr", "2a", 0, 0, 0], ["Zr", "4i", 0, 0.3321, 0], ["Fe", "4j", 0, 0.1657, 0.5], ["Co", "2c", 0.5, 0, 0.5]], "relaxed_in": "r²SCAN", "starting_structure": "a calculated one from the Alexandria database"}, "ground_state": {"method": "r²SCAN", "program": "dft", "energy_above_hull_meV_per_atom": 78}, "notes_on_the_results": {"notes": ["By their coarse meshes of k-points, the list's energies can be several meV off.", "The polarisation is averaged over about 0.1 eV, and is negative since it favours the minority spin.", "The opposed moments on Zr are too small to count in the order's name, and over 0.5 μB they would make it ferrimagnetic.", "This is the lowest state found from 22 collinear starts. The list's distances and energies, per Fe or Co atom, are from rougher runs with fewer k-points, on the structure relaxed from parallel spins. With the two compared states relaxed and with the full k-points, the best other state lies 5.6 meV per Fe or Co atom higher. The list leaves out further states, from +61 up."]}}